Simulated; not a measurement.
{"formula": "PdTe2O5", "space_group": "C2/c", "property": "electric field gradients and quadrupole couplings", "method": {"name": "r²SCAN+rVV10", "program": "dft", "known_error": "In our tests on 74 crystals, 83 quadrupole couplings of various elements lay typically 10% from the measured ones, and within 25% four times in five, though small ones can be far off."}, "notes": ["The gradients are for atoms at rest. Vzz is the tensor's principal value of largest size. A coupling is the size of eQVzz/h, for the isotope's tabulated quadrupole moment Q (Stone, IAEA, INDC(NDS)-0833, 2021). A site's number counts its element's sites in the structure's order.", "Spin–orbit coupling is left out, which can move the gradients at and beside Te. In our tests it moved some heavy elements' by next to nothing, and Bi's in Bi₂Se₃ by over half."], "caution": "The crystal's structure or ground state is in some doubt; see the notes after the results.", "structure": {"cell": {"a": 12.422, "b": 5.406, "c": 7.456, "beta": 111.59}, "sites": [["Pd", "4a", 0, 0, 0], ["Te", "8f", 0.1546, 0.4616, 0.3411], ["O", "4e", 0, 0.5896, 0.25], ["O", "8f", 0.1307, 0.2402, 0.1363], ["O", "8f", 0.1368, 0.2312, 0.5223]], "relaxed_in": "r²SCAN+rVV10", "starting_structure": "a calculated one from the Open Quantum Materials Database"}, "values": {"sites": {"Pd": {"Vzz_1e21_V_per_m2": null}, "Te": {"Vzz_1e21_V_per_m2": -49.8, "asymmetry": 0.28}, "O1": {"Vzz_1e21_V_per_m2": 13.5, "asymmetry": 0.48, "Vzz_axis": "at 21° to its shortest bond (to Te)", "isotope": "17O", "quadrupole_coupling_size_MHz": 8.35, "highest_NQR_line_MHz": 2.41}, "O2": {"Vzz_1e21_V_per_m2": 12.1, "asymmetry": 0.57, "Vzz_axis": "at 18° to its shortest bond (to Te)", "isotope": "17O", "quadrupole_coupling_size_MHz": 7.47, "highest_NQR_line_MHz": 2.12}, "O3": {"Vzz_1e21_V_per_m2": 10.6, "asymmetry": 0.65, "Vzz_axis": "at 17° to its shortest bond (to Te)", "isotope": "17O", "quadrupole_coupling_size_MHz": 6.56, "highest_NQR_line_MHz": 1.84}}}, "ground_state": {"method": "r²SCAN+rVV10", "program": "dft", "energy_above_hull_meV_per_atom": 72, "magnetic_order": "none"}, "notes_on_the_results": {"notes": ["In 10²¹ V/m², Vzz comes out as −27.0 (asymmetry 0.10) at Pd. That isn't given as a value, since it's what is left of large parts that cancel, on which our codes have disagreed.", "By Löwdin's projections, O1's p orbital along the axis of Vzz holds 1.43 electrons, and the two across it 1.81 each on average; O2's p orbital along the axis of Vzz holds 1.46 electrons, and the two across it 1.78 each on average; O3's p orbital along the axis of Vzz holds 1.48 electrons, and the two across it 1.77 each on average. These counts move charge from anions to cations, so they compare only between sites with like neighbours, and to about 0.03 electron. In our tests such counts followed large changes of a gradient, but not always those of about 10%.", "The remaining notes are on the crystal's structure and ground state.", "In our tests on compounds of Rh, Ir, Pd, Pt or Au with oxygen or a halogen, so narrow a gap in r²SCAN+rVV10 was typically 45 to 65% narrower than HSE06's, which may itself be too wide."]}, "run_times": {"this_property": ["r²SCAN+rVV10 single point with electric field gradients (16 atoms, 200 k-points): 11 s on 16 vCPUs (AMD EPYC).", "r²SCAN+rVV10 single point (16 atoms, 200 k-points): 16 s on 16 vCPUs (AMD EPYC).", "Together these used 7.2 vCPU-minutes."]}}